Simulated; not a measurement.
{"material": "amorphous SiO₂/largely crystalline HfO₂ with an oxide layer of 50% Dy and 50% W", "family": "dipole layers between amorphous silica and largely crystalline hafnia", "design": {"dopant": "Dy", "codopant": "W", "share": 50}, "added_cations_1e14_per_cm2": {"Dy": 3.63, "W": 3.63}, "method": "Learned potentials made this structure. NEP89 quenched the two films, and PET-MAD relaxed them, and then, with every mass set to 25 u, melted the middle of the stack at 5000 K, held it at 3200 K for 4.5 ps, cooled it to 1400 K in 9 ps and then to 100 K, and relaxed it. r²SCAN in our DFT code at 500 eV (PAW, Γ point, dipole correction) then relaxed it for up to 12 steps, towards 0.12 eV/Å. Atoms tagged 0 stayed where the potentials put them, and those tagged 2 moved as one body. The undoped stacks' and crystalline oxides' values were calculated beforehand in our DFT code, with the same PAW files. A threshold shift is the vacuum step of a blank, which is the same stack with a layer of HfO₂, less this stack's. The learned potential is poor for open 4f shells, so it melted Y in place of Dy, and only the DFT relaxation tells the two apart. There Dy is trivalent, with its 4f electrons held in the core, so their levels are left out of the gap.", "check_against_measurements": "This method missed its check: for six elements, differences between mean shifts were 0.32 V off, where 0.25 was allowed and predicting no change gives 0.44. That supports a large change's direction, and not its size. The other quantities are unchecked. Measured with Dy alone, in other stacks: about −0.25 V from a 1 nm cap, of which an unknown share reached the interface (Van Elshocht et al., Journal of Vacuum Science and Technology B 27, 209, 2009). No measured shift was compared for W.", "limits": "There is no silicon channel, gate metal or fixed charge, and the layer was put at the interface by hand. The potentials have no explicit long-range electrostatics. PET-MAD's energies favour large dipoles more than r²SCAN's do, so it probably exaggerates differences between layers. The slab's free faces can set its gap. The melt's height is fixed by an assumed volume for each oxide, which the added thickness mostly repeats.", "note": "This is one small glass. Its step scatters from glass to glass by 0.6 to 1.2 V, depending on the layer, so only the mean of many is a prediction. A state's shares are as our DFT code divides it among the atoms, and another division would give other shares.", "caution": "Some of these results are doubtful; see the notes after them.", "zero_of_the_shifts": "The blank only adds HfO₂ to HfO₂, which should shift nothing, yet its vacuum step lies 0.26 ± 0.05 V from that of the stack with no layer, for an unknown cause. So the zero of these shifts is unsure by about that much, and those from the blank were mostly more negative than the measured ones.", "threshold_shift_of_all_cells_V": {"mean": -0.297, "standard_error": 0.073, "cells": 128, "mean_from_the_stack_with_no_layer": -0.032}, "r2SCAN": {"vacuum_step_hafnia_less_silica_eV": -1.214, "slab_gap_eV": 3.37, "highest_filled_state_shares": {"O": 0.95, "Si": 0.0, "Hf": 0.04, "Dy": 0.0, "W": 0.0}, "lowest_empty_state_shares": {"O": 0.38, "Si": 0.01, "Hf": 0.05, "Dy": 0.0, "W": 0.57}, "threshold_shift_V": 0.297, "largest_force_left_eV_per_angstrom": 0.105, "dopants": {"Dy": {"effective_coordination_number": 5.38, "oxygen_bond_angstrom": 2.252, "share_of_its_oxygens_on_Si": 0.15, "share_of_its_oxygens_on_Hf": 0.55}, "W": {"effective_coordination_number": 4.21, "oxygen_bond_angstrom": 1.804, "share_of_its_oxygens_on_Si": 0.18, "share_of_its_oxygens_on_Hf": 0.41}}, "Si_O_Si_bridges": 43, "oxygens_on_one_Si": 10, "O_O_bonds": 0}, "structure_from_the_learned_potentials": {"cell_angstrom": [10.5, 10.5, 31.0], "elements": "O O O O O O O O O O Si O O Si O Si O Si Si Si O O Si O Si Si O O O O O O O O O Si Si Si Si O O O O Si Si Si Si O O O O O O Si O Si Si Si O Si Si O O O Si O O O O O O O O O Hf O O Hf O O O O Hf Hf O Hf Hf O O O O O O O Hf Hf Hf O O O Hf O O O O Hf O O O O O Hf Hf O O O O Hf O O O Hf Hf O O Hf Hf O O O Hf O Hf O O Hf Hf O Hf O Hf O O O Dy Dy O O O O O O O Dy W O Dy O O O O W O O W W O O O O", "tags": "11111101011001100110110011000111111010000000110010101101010001010100000021221212222211112112111112211221111222121222221121212211222221111121221111111111111111111111111111", "positions_angstrom": [[0.364, 4.381, 16.631], [3.644, 9.9, 12.088], [9.301, 10.098, 11.152], [1.218, 0.465, 10.459], [10.08, 4.911, 11.418], [0.655, 4.144, 13.866], [4.453, 9.65, 7.208], [8.603, 3.65, 13.192], [8.537, 1.467, 6.76], [8.62, 7.02, 11.163], [3.995, 5.921, 12.556], [7.376, 3.233, 5.447], [0.946, 4.693, 7.449], [3.511, 0.958, 12.65], [6.006, 0.133, 11.036], [6.876, 3.673, 9.37], [5.668, 2.308, 6.972], [6.189, 0.44, 12.619], [1.465, 2.055, 10.755], [7.638, 4.477, 6.488], [7.574, 4.678, 10.428], [6.97, 2.128, 9.84], [7.037, 1.801, 6.232], [3.736, 7.984, 9.267], [10.07, 3.77, 12.608], [10.346, 10.274, 9.957], [4.227, 7.091, 6.861], [0.634, 2.072, 7.04], [2.06, 8.692, 7.342], [8.531, 8.831, 13.208], [0.656, 2.128, 15.687], [4.187, 5.914, 10.934], [7.7, 0.836, 12.935], [0.306, 2.546, 11.788], [7.398, 6.455, 13.473], [10.15, 5.696, 7.472], [8.516, 7.285, 12.768], [1.544, 3.213, 7.778], [5.978, 0.838, 9.619], [6.539, 0.26, 5.855], [0.088, 8.867, 9.174], [5.784, 6.479, 8.837], [7.687, 3.846, 7.986], [4.573, 2.698, 8.098], [4.768, 8.736, 12.39], [4.842, 7.076, 10.019], [0.469, 8.68, 7.592], [9.09, 5.178, 6.347], [5.516, 8.094, 11.082], [5.279, 3.87, 9.012], [5.856, 9.506, 13.318], [10.352, 9.984, 6.816], [2.882, 1.998, 11.567], [8.934, 10.305, 12.697], [9.738, 0.863, 8.947], [1.118, 3.71, 15.364], [5.798, 6.813, 7.23], [8.954, 5.579, 10.467], [4.536, 1.378, 9.054], [9.944, 0.983, 7.346], [3.575, 8.362, 7.678], [4.187, 7.449, 13.172], [6.461, 5.6, 6.401], [8.523, 10.126, 19.632], [6.073, 9.755, 7.071], [5.038, 1.506, 13.008], [9.519, 5.755, 8.966], [6.605, 8.215, 6.919], [3.15, 3.108, 7.437], [6.627, 10.364, 8.487], [1.504, 2.949, 9.366], [10.481, 7.232, 7.075], [4.662, 1.286, 23.736], [6.192, 7.987, 20.877], [1.159, 8.007, 25.126], [1.157, 9.261, 23.542], [6.739, 8.97, 16.723], [6.408, 5.422, 24.025], [1.485, 6.568, 15.488], [1.162, 6.536, 23.738], [6.408, 4.048, 25.496], [8.156, 9.263, 23.543], [9.909, 5.424, 24.025], [4.661, 2.755, 25.127], [7.166, 1.622, 17.683], [10.099, 6.598, 19.687], [9.953, 0.949, 20.19], [10.043, 10.376, 21.896], [8.159, 6.538, 23.735], [8.287, 5.793, 20.125], [9.725, 7.714, 18.078], [1.162, 4.01, 23.546], [6.452, 5.245, 21.907], [6.551, 2.815, 21.152], [1.011, 0.312, 14.858], [1.36, 9.048, 21.373], [0.343, 2.746, 17.829], [2.911, 1.608, 25.553], [2.909, 4.049, 25.504], [10.016, 6.778, 13.389], [8.16, 4.02, 21.458], [9.904, 1.609, 25.553], [2.911, 6.859, 25.553], [4.578, 5.311, 20.309], [1.024, 5.102, 19.82], [6.315, 6.206, 19.988], [2.975, 2.614, 21.477], [6.408, 9.299, 25.501], [8.159, 1.291, 23.727], [4.659, 6.538, 23.734], [2.886, 10.443, 21.902], [9.907, 0.173, 24.026], [4.796, 3.628, 21.394], [6.408, 6.857, 25.552], [9.909, 6.859, 25.551], [4.665, 9.262, 23.54], [4.656, 4.011, 23.544], [2.909, 0.173, 24.025], [9.947, 1.036, 18.041], [3.129, 7.898, 21.251], [1.158, 1.286, 23.742], [2.795, 6.18, 20.135], [4.661, 8.007, 25.125], [2.588, 5.186, 21.871], [2.909, 9.3, 25.494], [8.159, 2.757, 25.122], [4.721, 9.407, 21.351], [3.662, 8.432, 16.557], [8.159, 4.015, 23.54], [6.414, 1.606, 25.55], [8.158, 8.008, 25.126], [9.908, 4.051, 25.497], [6.411, 0.17, 24.025], [9.602, 2.593, 21.375], [5.327, 7.228, 18.483], [2.892, 1.318, 19.897], [1.021, 3.791, 21.45], [9.972, 5.088, 21.936], [1.159, 2.759, 25.13], [4.789, 4.794, 13.29], [2.91, 5.421, 24.03], [9.904, 9.3, 25.498], [1.554, 7.585, 19.309], [2.713, 3.773, 15.778], [1.459, 8.012, 17.2], [6.798, 4.582, 14.131], [2.312, 5.945, 12.732], [6.363, 10.389, 21.951], [9.01, 3.508, 18.549], [0.372, 9.615, 16.311], [4.165, 2.934, 19.255], [5.704, 6.435, 15.798], [7.78, 3.923, 16.023], [8.081, 9.021, 21.418], [1.249, 6.981, 13.801], [0.967, 2.466, 19.794], [8.768, 9.716, 17.536], [10.123, 0.392, 13.569], [1.497, 8.708, 13.794], [1.241, 10.399, 19.874], [2.677, 0.888, 14.014], [5.354, 7.82, 16.789], [4.295, 10.454, 19.728], [5.222, 3.407, 16.76], [7.393, 3.355, 17.652], [3.634, 3.573, 17.498], [10.131, 7.876, 21.164], [3.195, 5.214, 18.098], [2.413, 2.098, 17.783], [6.515, 4.552, 18.698]]}, "structure_after_r2SCAN": {"cell_angstrom": [10.5, 10.5, 31.0], "elements": "O O O O O O O O O O Si O O Si O Si O Si Si Si O O Si O Si Si O O O O O O O O O Si Si Si Si O O O O Si Si Si Si O O O O O O Si O Si Si Si O Si Si O O O Si O O O O O O O O O Hf O O Hf O O O O Hf Hf O Hf Hf O O O O O O O Hf Hf Hf O O O Hf O O O O Hf O O O O O Hf Hf O O O O Hf O O O Hf Hf O O Hf Hf O O O Hf O Hf O O Hf Hf O Hf O Hf O O O Dy Dy O O O O O O O Dy W O Dy O O O O W O O W W O O O O", "tags": "11111101011001100110110011000111111010000000110010101101010001010100000021221212222211112112111112211221111222121222221121212211222221111121221111111111111111111111111111", "positions_angstrom": [[0.333, 3.955, 16.716], [3.626, 9.762, 12.07], [9.229, 10.041, 11.104], [1.213, 0.411, 10.43], [10.096, 4.832, 11.413], [0.521, 3.91, 13.912], [4.453, 9.65, 7.208], [8.533, 3.496, 13.04], [8.537, 1.467, 6.76], [8.655, 6.957, 11.198], [3.899, 5.777, 12.445], [7.376, 3.233, 5.447], [0.946, 4.693, 7.449], [3.461, 0.809, 12.662], [5.993, 0.098, 11.024], [6.876, 3.673, 9.37], [5.668, 2.308, 6.972], [6.149, 0.314, 12.626], [1.478, 1.996, 10.73], [7.638, 4.477, 6.488], [7.576, 4.67, 10.431], [6.967, 2.127, 9.845], [7.037, 1.801, 6.232], [3.736, 7.984, 9.267], [10.028, 3.637, 12.556], [10.317, 10.258, 9.953], [4.227, 7.091, 6.861], [0.634, 2.072, 7.04], [2.06, 8.692, 7.342], [8.524, 8.72, 13.218], [0.345, 1.767, 15.646], [4.009, 5.896, 10.824], [7.663, 0.692, 12.979], [0.29, 2.452, 11.732], [7.35, 6.338, 13.467], [10.15, 5.696, 7.472], [8.498, 7.166, 12.803], [1.544, 3.213, 7.778], [5.978, 0.838, 9.619], [6.539, 0.26, 5.855], [0.088, 8.867, 9.174], [5.784, 6.479, 8.837], [7.687, 3.846, 7.986], [4.573, 2.698, 8.098], [4.735, 8.588, 12.388], [4.802, 7.032, 9.997], [0.469, 8.68, 7.592], [9.09, 5.178, 6.347], [5.52, 7.977, 11.092], [5.279, 3.87, 9.012], [5.824, 9.365, 13.302], [10.352, 9.984, 6.816], [2.868, 1.888, 11.588], [8.902, 10.188, 12.665], [9.738, 0.863, 8.947], [0.944, 3.31, 15.366], [5.798, 6.813, 7.23], [8.978, 5.536, 10.472], [4.536, 1.378, 9.054], [9.944, 0.983, 7.346], [3.575, 8.362, 7.678], [4.156, 7.271, 13.126], [6.461, 5.6, 6.401], [8.373, 9.176, 19.288], [6.073, 9.755, 7.071], [4.985, 1.352, 13.051], [9.519, 5.755, 8.966], [6.605, 8.215, 6.919], [3.15, 3.108, 7.437], [6.627, 10.364, 8.487], [1.504, 2.949, 9.366], [10.481, 7.232, 7.075], [4.506, 0.112, 23.413], [6.066, 6.869, 20.594], [1.004, 6.833, 24.803], [1.001, 8.087, 23.22], [6.533, 8.176, 16.591], [6.252, 4.248, 23.702], [1.396, 6.326, 15.555], [1.006, 5.361, 23.415], [6.252, 2.873, 25.173], [8.0, 8.089, 23.22], [9.753, 4.25, 23.703], [4.505, 1.581, 24.804], [7.288, 0.65, 17.012], [9.925, 5.607, 19.034], [9.888, -0.156, 19.854], [9.952, 9.217, 21.555], [8.003, 5.364, 23.412], [8.156, 4.802, 19.713], [9.624, 7.05, 17.732], [1.006, 2.835, 23.223], [6.352, 4.125, 21.58], [6.431, 1.655, 20.925], [0.944, -0.017, 14.826], [1.172, 7.84, 21.029], [0.197, 2.147, 17.804], [2.755, 0.434, 25.23], [2.753, 2.874, 25.181], [9.947, 6.617, 13.478], [7.998, 2.934, 21.117], [9.748, 0.435, 25.23], [2.755, 5.685, 25.23], [4.416, 4.274, 20.143], [0.734, 3.846, 19.393], [6.161, 5.113, 19.68], [2.927, 1.444, 21.31], [6.253, 8.125, 25.178], [8.004, 0.116, 23.404], [4.503, 5.363, 23.411], [2.69, 9.303, 21.537], [9.751, -1.001, 23.703], [4.686, 2.491, 21.061], [6.252, 5.682, 25.23], [9.753, 5.684, 25.229], [4.509, 8.088, 23.218], [4.5, 2.836, 23.222], [2.753, -1.001, 23.703], [9.828, 0.356, 17.881], [2.957, 6.751, 20.908], [1.002, 0.111, 23.42], [2.591, 4.993, 19.796], [4.505, 6.833, 24.802], [2.329, 4.055, 21.523], [2.754, 8.126, 25.172], [8.003, 1.583, 24.799], [4.581, 8.225, 21.039], [3.517, 7.815, 16.55], [8.003, 2.841, 23.217], [6.258, 0.432, 25.227], [8.002, 6.833, 24.804], [9.752, 2.876, 25.174], [6.256, -1.004, 23.702], [9.419, 1.493, 20.916], [5.208, 6.174, 18.195], [2.803, 0.157, 19.749], [0.84, 2.663, 21.168], [9.792, 3.913, 21.651], [1.003, 1.584, 24.807], [4.751, 4.581, 12.976], [2.754, 4.246, 23.707], [9.748, 8.126, 25.175], [1.373, 6.411, 18.997], [2.559, 3.087, 15.64], [1.321, 7.805, 17.323], [6.696, 4.389, 13.877], [2.257, 5.722, 12.79], [6.2, 9.242, 21.63], [8.763, 2.722, 18.042], [0.155, 9.15, 16.078], [3.984, 1.776, 19.029], [5.414, 5.796, 15.457], [7.374, 3.332, 15.734], [7.951, 7.951, 21.04], [1.195, 6.752, 13.877], [0.995, 1.292, 19.604], [8.534, 9.151, 17.128], [10.175, 0.229, 13.446], [1.536, 8.46, 13.79], [1.145, 9.146, 19.393], [2.595, 0.664, 14.004], [5.148, 7.057, 16.633], [4.175, 9.273, 19.408], [5.085, 2.179, 16.528], [7.137, 2.412, 17.214], [3.487, 2.47, 17.237], [9.947, 6.736, 20.672], [3.142, 4.073, 17.972], [2.237, 1.09, 17.368], [6.285, 3.316, 18.554]]}, "notes_on_the_results": {"known_limit": "Where our DFT code holds a lanthanide's 4f shell in the core, it uses pslibrary's PAW files with an added f projector. That projector was set by agreement with VASP, so a repeat in VASP isn't wholly independent. "}, "run_times": ["melt and quench of 2 cells with the learned potential PET-MAD, 64 runs (170 atoms): 2,054 to 5,430 s each on 4 vCPUs (AMD EPYC, Intel Xeon).", "r²SCAN relaxation in our DFT code, 128 runs (170 atoms): 115 to 960 s each on 16 vCPUs (AMD EPYC, Intel Xeon).", "HSE06 single point in our DFT code, 4 runs (170 atoms): 704 to 1,156 s each on 16 vCPUs (AMD EPYC, Intel Xeon)."]}